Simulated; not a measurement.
{"formula": "ZnSeO3", "space_group": "Pnma", "property": "point defect", "of": {"defect": "Li on Zn's site"}, "method": {"name": "HSE06 supercell at one k-point, with the atoms held where r²SCAN left them after a search in PBEsol, and corrected for its size", "program": "VASP 6.6.1, with our DFT code for the band gap and the permittivities, and pydefect 0.10.1 for the correction", "known_error": "Only two deep acceptors' levels were checked, which were 0.06 and 0.13 eV deeper than measured; it binds localised holes less deeply than our study in r²SCAN, by up to 2 eV in the widest gaps."}, "notes": ["Charges from +3 to −1 were calculated, in a supercell of 80 atoms whose images lie 10.1 Å apart. There, at one mean-value k-point, away from Γ, VASP relaxed 15 defect structures with PBEsol, and then, with r²SCAN, the best at each charge that the defect held. A relaxation stops, often at its first step in the second functional, once it is predicted to gain under 4 meV more in the first or 8 meV in the second, and that gain is counted. One that runs out of steps may have up to 50 meV left. The size correction (after Kumagai and Oba) uses a static permittivity of 10 to 21 by axis.", "Only the nearest neighbours are listed, so longer bonds may be left out.", "The remaining notes are on the crystal's structure and ground state.", "A real form can lie above another if it is made at high pressure or temperature. DFT can also misrank two forms, as r²SCAN puts rutile above anatase, and hcp Co above bcc.", "The gap in r²SCAN is typically 20 to 30% too narrow, by our tests."], "caution": "Some of these results are doubtful; see the notes after them.", "values": {"host_band_gap_eV": 5.18, "stable_charges": [0, -1], "further_charges_may_be_stable": true, "transition_levels": [{"charges": "0/-1", "above_valence_band_eV": null, "below_conduction_band_eV": null}]}, "structure": {"cell": {"a": 5.929, "b": 7.661, "c": 5.046}, "sites": [["Zn", "4a", 0, 0, 0], ["Se", "4c", 0.0271, 0.25, 0.484], ["O", "4c", 0.0743, 0.25, 0.8203], ["O", "8d", 0.1878, 0.0777, 0.3679]], "relaxed_in": "r²SCAN", "starting_structure": "a calculated one from the Materials Project"}, "ground_state": {"method": "r²SCAN", "program": "our DFT code", "energy_above_hull_meV_per_atom": 44, "magnetic_order": "none"}, "notes_on_the_results": {"notes": ["VASP then ran HSE06 on two of the defect's structures and on the perfect cell, with the atoms held. Those are the states that were stable in r²SCAN or might become so, and the hybrid hasn't tested any other charge. The valence-band top is the perfect cell's highest level, moved by r²SCAN's step from its k-point to the true top, and the gap of 5.2 eV is HSE06's by our DFT code.", "As the Fermi level rises through the gap, the defect's charge goes from 0 to −1. (0/−1) isn't settled: at a charge of 0, the study in r²SCAN, with self-interaction taken out, traps its hole, and the hybrid binds it less than that study does, and by under 0.6 eV if at all, on a structure from that study. It isn't known whether the defect can turn positive.", "Counting from the valence-band top, the study from r²SCAN's energies, in the same gap, has (0/−1) at 0.81 eV. That study's energy at a charge of 0 isn't plain r²SCAN's, whose self-interaction tends to spread a carrier. The trapped hole's energy is taken from its orbital, as calculated in the same structure without that carrier.", "At a charge of −1, it has 6 O at 2.09 to 2.35 Å, where Zn had 6 O at 2.06 to 2.25 Å.", "With self-interaction taken out, the study in r²SCAN traps a hole 0.81 eV from the valence-band top, at a charge of 0. Methods can differ by half an eV or more on such a carrier, even on one structure.", "These further numbers aren't settled. A state at a charge of 0 isn't counted, since a carrier is bound less than in r²SCAN with its self-interaction taken out. If it is counted, then by HSE06's own states, at 0 and −1, (0/−1) lies 0.44 eV above the valence-band top.", "No starting structure put a second hole into the first one's distortion, so a state with two may lie lower than any here, which would deepen its level or add one.", "HSE06 often makes so wide a gap too narrow, by a few tenths of an eV or, in the widest, by over 2 eV, so levels may lie further from one edge or both than is given, and one just inside the true gap may be missed.", "The remaining notes are on the crystal's structure and ground state.", "The crystal lies 44 meV per atom above another structure of this formula, a measured one (COD 9017370) in space group Pbca."]}, "run_times": {"this_property": ["Our DFT code, r²SCAN single point (20 atoms, 54 k-points): 9 s on 4 vCPUs (Intel Xeon 6975P-C).", "Our DFT code, HSE06 single point with band energies (20 atoms, 24 k-points, bands at 3 k-points): 77 s on 16 vCPUs (Intel Xeon).", "Our DFT code, r²SCAN single point with band energies (20 atoms, 96 k-points, bands at 4 k-points): 12 s on 4 vCPUs (Intel Xeon).", "Our DFT code, r²SCAN DFPT Γ-point phonons, permittivity and Born charges with their ground state (20 atoms, 54 k-points, further k-points of its own for the field's response): 56 s on 16 vCPUs (AMD EPYC).", "pydefect, finite-size charge corrections, 25 runs: 2 to 3 s each on 4 vCPUs (AMD EPYC), summing to 65 s.", "Its runs, timed or not, include those on the perfect crystal, and the semilocal search for the defect's structures."]}}